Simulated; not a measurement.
{"formula": "RbV2WO8", "space_group": "C2/m", "property": "electric field gradients and quadrupole couplings", "method": {"name": "r²SCAN+U (U = 1 eV on V and 3 eV on W)", "program": "dft", "known_error": "In our tests on 74 crystals, none a known magnet or with a U, 83 quadrupole couplings lay typically 10% from the measured ones, but small ones can be far off, and in four salts with nearly degenerate d orbitals Fe's Mössbauer splittings were mostly 1.6 to 3 times too large."}, "notes": ["The gradients are for atoms at rest. Vzz is the tensor's principal value of largest size. A coupling is the size of eQVzz/h, for the isotope's tabulated quadrupole moment Q (Stone, IAEA, INDC(NDS)-0833, 2021). A site's number counts its element's sites in the structure's order.", "Spin–orbit coupling is left out, which can move the gradients at and beside W. In our tests it moved some heavy elements' by next to nothing, and Bi's in Bi₂Se₃ by over half.", "We haven't compared a gradient at W with measurement, so the known error doesn't cover it.", "The gradients are those of the magnetic state, whose order, uneven filling of the orbitals or slight distortion can give a site a gradient or an asymmetry that the structure's symmetry forbids. Where it makes a site's atoms differ, the largest is given. An NQR line leaves out the hyperfine field of that order, which would split it.", "The remaining notes are on the crystal's structure and ground state.", "The magnetic orders were compared without spin–orbit coupling, which is strong on W, and can change which is lowest.", "r²SCAN+U can choose the wrong magnetic order, or give one to a crystal that really has none.", "A U can give moments to a compound with one d electron that really has none, as it does the metal SrVO₃, and VO₂, whose ions really pair.", "With a U, an order of the d orbitals can distort a crystal far more than it really does."], "caution": "Some of these results are doubtful; see the notes after them.", "values": {"sites": {"Rb": {"Vzz_1e21_V_per_m2": -1.7, "asymmetry": 0.39, "isotope": "87Rb", "quadrupole_coupling_size_MHz": 5.48, "highest_NQR_line_MHz": 2.81}, "V": {"Vzz_1e21_V_per_m2": -1.71, "asymmetry": 0.84, "Vzz_axis": "along c", "isotope": "51V", "quadrupole_coupling_size_MHz": 2.15, "highest_NQR_line_MHz": 0.427}, "W": {"Vzz_1e21_V_per_m2": 15.2, "asymmetry": 0.15}, "O1": {"Vzz_1e21_V_per_m2": 3.48, "asymmetry": 0.68, "isotope": "17O", "quadrupole_coupling_size_MHz": 2.16, "highest_NQR_line_MHz": 0.602}, "O2": {"Vzz_1e21_V_per_m2": -0.35, "asymmetry": 0.54, "isotope": "17O", "quadrupole_coupling_size_MHz": 0.219, "highest_NQR_line_MHz": 0.062}, "O3": {"Vzz_1e21_V_per_m2": 3.76, "asymmetry": 0.58, "isotope": "17O", "quadrupole_coupling_size_MHz": 2.33, "highest_NQR_line_MHz": 0.661}}}, "structure": {"cell": {"a": 9.267, "b": 5.6, "c": 7.993, "beta": 92.74}, "sites": [["Rb", "2a", 0, 0, 0], ["V", "4i", 0.3572, 0, 0.7097], ["W", "2c", 0, 0, 0.5], ["O", "4i", 0.1992, 0, 0.5847], ["O", "4i", 0.3223, 0, 0.9054], ["O", "8j", 0.0441, 0.2395, 0.3362]], "relaxed_in": "r²SCAN+U (U = 1 eV on V and 3 eV on W)", "starting_structure": "a calculated one from the Alexandria database"}, "ground_state": {"method": "r²SCAN+U", "program": "dft", "energy_above_hull_meV_per_atom": 46, "magnetic_order": "antiferromagnetic"}, "notes_on_the_results": {"notes": ["By Löwdin's projections, V's d orbitals hold 3.26 electrons, and dxy + dx²−y² − (dxz + dyz)/2 − dz² is −0.16, with z along the axis of Vzz. These counts move charge from anions to cations, so they compare only between sites with like neighbours, and to about 0.03 electron. A positive imbalance makes Vzz more positive, but uneven p orbitals, which aren't counted, often outweigh it.", "At Rb, W, O1, O2 and O3, a coarser mesh of k-points may change the gradient by up to a quarter, or by 0.04 × 10²¹ V/m² where it is small.", "Where the asymmetry is near 1, Vzz's sign and axis say little.", "The remaining notes are on the crystal's structure and ground state.", "The crystal's relaxation began in space group P-3m1 with 12 atoms in the primitive cell, and didn't keep that symmetry.", "The electrons with a U may settle in several states, and this is the lowest that a search found in this cell.", "The ground state's Fermi level lies about 0.7 eV above a gap of about 2.0 eV, with 2 electrons between them for every 24 atoms.", "The crystal comes out as a metal with its U, which suits insulators: a U favours moments, and an order of charges or orbitals that would open a gap can be missed."]}, "run_times": {"this_property": ["r²SCAN+U single point with electric field gradients, 2 runs (24 atoms, spin-polarised): 1.8 min (243 k-points) and 2.0 min (480 k-points) on 16 vCPUs (Intel Xeon).", "r²SCAN+U single point (24 atoms, 243 k-points, spin-polarised): 91 s on 16 vCPUs (Intel Xeon).", "Together these used 85 vCPU-minutes."]}}